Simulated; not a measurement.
{"step": "Ni(Me-amd)2* → Ni(Me-amd)* + Me-amd*", "covered_by": "CH3*, 10 in the cell, or 6.4 a nm²", "abbreviations": {"Me-amd": "N,N'-dimethylacetamidinate, C4H9N2"}, "face": "δ-Ni₂Si(100)", "about": "Part of a network of reactions for the thermal atomic layer deposition of Ni2Si on itself. The slab was cut from the crystal at rev-vdW-DF2's lattice (a = 5.016, b = 3.715, c = 7.040 Å), and is 6.9 Å thick, with its lowest 44% of atoms held and Ni outermost. In rev-vdW-DF2 it had the lowest surface energy, by only 1 to 3%, of 57 endings of 9 low-index faces that aren't polar, each in its smallest cell, at chemical potentials midway between those of the film's equilibria with its two neighbouring solids. In rev-vdW-DF2's tests of this slab with Cl, CO and an adatom, a finer k-mesh than the energies' moved an energy of adsorption by up to 0.007 eV (0.5%), a wider cell (where the site was the same) by 0.009 eV (0.7%), and more held layers by 0.07 eV (5.0%), where the percentages are of those energies' mean size. The film is taken to be this form of the crystal, though it may grow in another, or be amorphous.", "method": "Plane-wave PAW DFT in our DFT code. rev-vdW-DF2 made the structures and vibrations, from starts that learned potentials proposed, and r²SCAN+rVV10, optB88-vdW and RPBE are single points on those structures. optB88-vdW is close kin to rev-vdW-DF2, so their agreement shows little. RPBE has no dispersion, so it binds large fragments too weakly, to the slab and to each other. A star marks what is adsorbed. Energies are electronic, with no zero-point energy unless they say so. PET-MAD ran with D3 dispersion. The slab is Ni72Si36, with its lowest 48 atoms held, in a cell of 1.57 nm² by 25 Å, with a dipole correction. Its k-mesh is 2×2 shifted for structures and 2×2 shifted for energies, which are extrapolated from a Gaussian smearing of 0.2 eV. Each energy had a search for lower electronic states. rev-vdW-DF2's also tested for a magnet, and the other methods have spin only where it found one. In a bond or a structure the slab's atoms are marked (s) and the layer's (l), and z is from the slab's highest atom under the layer alone. Atoms count as bonded within 1.22 times the sum of their covalent radii plus 0.1 Å, and hollows of different stacking aren't told apart. Wavenumbers are with the slab held still, so by the reduced mass the stretch of a bond to one of its atoms is too low, by up to about half where that atom is much the lighter. The layer is held still too, so the stretch of a heavy atom's bond to one of its light atoms can be several times too low. The layer's copies are spectators, and whatever the equation names is added to them. Every structure has that same count, which stay whole on the slab but are arranged anew, and its energy is taken against the layer alone, as its own search arranged it, which needn't be the lowest way. What is added can squeeze the spectators into the rest of a small cell, which can cost more than on a wide face at this coverage. Only a metal atom that is added, bare or in a complex, may bond to spectators, and not if one of its ligands is their like. Any other bond to one counts as another species, and so as another step. Whether such a layer would form, or last at a process's temperature, isn't tested here. Each reactant and product is at its lowest found, in a cell of its own with the whole layer. But Ni(Me-amd)2* was sought by landing the free molecule, so a lower form may lie behind a barrier. A path may pass through such a form, and the values still count from the given one.", "the_layer_alone_in_rev-vdW-DF2": {"copies_by_their_bonds": {"C to 1 Ni and 1 Si": 4, "C to 1 Ni and 1 Si; H to 1 Ni": 2, "C to 1 Ni": 2, "C to 2 Ni; H to 1 Ni": 2}}, "search": "The learned potential PET-MAD began 32 scans, tried tops in 112 further arrangements of the spectators, and refined the lowest. DFT tried 1 of its lowest paths, and a lower one may exist. Moves between sites, of the spectators too, are taken to be faster than the step.", "known_errors": ["Against 15 barriers of small molecules on Ru, Rh, Ir and NiAl, derived from measurements (three are those of functionals that match molecular beams, one of them RPBE), the mean absolute error was 0.41 eV (46% of the mean size) in rev-vdW-DF2, 0.50 (55%) in r²SCAN+rVV10, 0.35 (39%) in optB88-vdW and 0.16 (18%) in RPBE. On average rev-vdW-DF2 put the 7 from the gas 0.56 eV (77%) too low, the 5 splittings on the surface 0.29 eV (31%) too low and the 3 recombinations 0.28 eV (22%) too high. In rev-vdW-DF2, 29 differences between them of over 0.2 eV (0.87 on average) were 58% off, and 86% had the right sign. So rev-vdW-DF2 missed our pass mark (0.2 eV and 25%, with differences under 50% off and 85% right in sign). RPBE met it. Trends between faces are barely tested. No measured case had a halogen, a precursor or a large ligand, or was on Mo or a silicide.", "In all 26 whole reactions that were checked against tabulated enthalpies (of metal halides, carbonyls and RuO₄), all four methods put the way from the gaseous precursor to the film too far uphill, by a mean 1.6 to 1.9 eV a molecule (47% to 57% of the mean size). Their spread doesn't show this error, and how it's shared among the steps is unknown.", "That check is of clean faces. Among spectators only two values were checked, water's binding among O on Ru and CO's barrier to burning among O on Rh (with 0.44 of a layer, against the measured 0.5), and the mean absolute error was 0.18 eV (20% of the mean size) in rev-vdW-DF2, 0.33 (37%) in r²SCAN+rVV10, 0.18 (21%) in optB88-vdW and 0.27 (30%) in RPBE. These are too few for a pass.", "A lower arrangement may exist. A fragment that is no step's reactant has seldom had such a start.", "Of 161 random states and tops on covered faces, a search twice as long from another seed found one lower by over 0.1 eV for 29 (18%), by 1.12 eV at most, and only a higher one for 25. It found one for 1 of the 2 that had none.", "In 14 random cases with no spin in the narrower cells, VASP's r²SCAN+rVV10 gave the saddles' heights over their two ends within 0.008 eV of this program's on average (1.0% of their mean size), and 0.04 eV at worst."], "outcome": "The top is a saddle that was converged on DFT's forces, with a negative curvature along its mode. DFT relaxations from its two sides gave the structures before and after it. Those could stop at 0.05 eV/Å, so either may be a shelf and no true minimum. It's the highest point of a path of several stages, not all of which DFT followed. The saddle's mode hardly changes the reacting Ni–N distance, so it's mainly another motion, such as a turn, a slide or an approach to the slab.", "top_above_the_reactants_eV": {"covered": {"rev-vdW-DF2": 0.74, "r²SCAN+rVV10": 0.78, "optB88-vdW": 0.85, "RPBE": 0.85, "range": "0.11 eV, 14% of their mean size (0.11 eV without RPBE)"}}, "top_above_the_free_molecule_eV": {"covered": {"rev-vdW-DF2": -0.97, "r²SCAN+rVV10": -1.2, "optB88-vdW": -1.29, "RPBE": 2.36, "range": "3.65 eV, 251% of their mean size (0.32 eV without RPBE)", "signs": "differ, but only by RPBE's"}}, "rates": {"about": "By transition-state theory, at kT/h over the highest in free energy of the top and the two sides, with no tunnelling, diffusion or count of equivalent paths. Where two fragments meet, a constant is per site, and is to be multiplied by both coverages. The adsorbate's atoms vibrate harmonically on a rigid slab, with imaginary modes and those under 50 cm⁻¹ raised to that, which understates the entropy of what is loosely bound. They leave out the layer's own vibrations and the entropy of its arrangements. The products apart have no energy here, so no rise to them is counted.", "°C": [200, 300, 400], "forward": {"rev-vdW-DF2_zero_point_change_to_the_top_eV": 0.02, "rev-vdW-DF2_prefactor_over_the_top_at_300_°C_per_s": "1.7e+12", "log10_rate_constant_per_s": {"rev-vdW-DF2": [4.1, 5.5, 6.5], "r²SCAN+rVV10": [3.7, 5.2, 6.3], "optB88-vdW": [2.9, 4.5, 5.7], "RPBE": [3.0, 4.6, 5.7], "range": [1.2, 1.0, 0.8], "range_without_RPBE": [1.2, 1.0, 0.8]}}, "from_the_gas": {"about": "Of an ideal gas that is trapped at every collision, and then either leaves or takes this step, on 15 sites a nm². It assumes a free way to where the path begins, which may be a ready hole in the layer, so the real chance may be orders of magnitude lower.", "collisions_per_site_and_s_at_10_Pa": [5300.0, 4800.0, 4500.0], "log10_chance_per_collision_if_the_way_in_is_free": {"rev-vdW-DF2": [-1.3, -2.8, -3.8], "r²SCAN+rVV10": [0.0, -0.8, -2.1], "optB88-vdW": [0.0, -0.3, -1.4], "RPBE": [-36.7, -32.0, -28.7], "range": [36.7, 31.7, 27.3], "range_without_RPBE": [1.3, 2.5, 2.4]}}}, "in_rev-vdW-DF2": {"apart": {"Ni(Me-amd)2*": "Ni to 3 Ni and 1 Si; N to 1 Ni (×2)"}, "along_the_path": {"before": {"eV_against_the_top_on_the_structures_mesh": -0.2, "parting_Ni1–N21_Å": 2.0, "bonded": "Ni to 3 Ni and 1 Si; N to 1 Ni (×2)"}, "top": {"eV_against_the_top_on_the_structures_mesh": 0.0, "parting_Ni1–N21_Å": 2.13, "bonded": "Ni to 3 Ni and 2 Si; N to 1 Ni (×2)"}, "after": {"eV_against_the_top_on_the_structures_mesh": -0.32, "parting_Ni1–N21_Å": 2.83, "bonded": "Ni to 3 Ni and 3 Si; N to 1 Ni (×2); N to 1 Si"}}, "at_the_top": {"bonds_to_the_slab_Å": {"Ni1–Ni(s)": [2.37, 2.46, 2.56], "Ni1–Si(s)": [2.37, 2.63], "N12–Ni(s)": [1.95], "N21–Ni(s)": [1.96]}, "own_bonds_Å": {"Ni1–N6": 1.92, "C2–N6": 1.46, "N6–C7": 1.33, "C7–C8": 1.51, "C7–N12": 1.34, "N12–C13": 1.46, "Ni1–N21": 2.13, "C17–N21": 1.46, "N21–C22": 1.38, "C22–C23": 1.51, "C22–N27": 1.3, "N27–C28": 1.45}, "bader_charge_e": -0.52, "bader_charges_e": {"Ni1": 0.35, "C2": 0.34, "N6": -1.11, "C7": 1.02, "C8": 0.01, "N12": -1.08, "C13": 0.33, "C17": 0.34, "N21": -1.05, "C22": 1.0, "C23": 0.01, "N27": -1.13, "C28": 0.35}, "work_function_eV": {"the_layer_alone": 4.21, "with_it": 3.56}, "wavenumbers_cm-1": "52 72 79 90 98 108 122 127 142 153 159 169 174 186 212 218 237 238 248 265 297 301 318 322 346 379 397 428 458 523 535 556 559 580 631 792 818 951 978 998 1000 1022 1028 1063 1065 1073 1083 1100 1108 1130 1138 1141 1147 1300 1345 1346 1366 1377 1383 1395 1407 1412 1415 1423 1432 1435 1442 1442 1447 1452 1459 1465 1475 1506 1548 2873 2877 2892 2894 2914 2931 2936 2936 2946 2957 3006 3015 3032 3051 3053 3064 3074 3101", "to_the_nearest_spectators_Å": ["H20–H(l) 1.91", "H29–H(l) 1.97", "H15–H(l) 1.98"], "structure_Å": "Ni1 0.00 0.00 1.18; C2 -0.39 -1.17 3.86; H3 -0.20 -0.63 4.81; H4 -0.40 -2.25 4.10; H5 -1.40 -0.91 3.52; N6 0.57 -0.83 2.82; C7 1.87 -0.95 3.08; C8 2.33 -1.39 4.45; H9 1.65 -2.15 4.86; H10 3.33 -1.83 4.42; H11 2.35 -0.55 5.16; N12 2.77 -0.66 2.13; C13 4.14 -0.45 2.59; H14 4.19 0.19 3.49; H15 4.70 0.05 1.80; H16 4.68 -1.38 2.82; C17 -2.34 1.67 2.59; H18 -2.72 2.69 2.78; H19 -2.39 1.10 3.54; H20 -3.02 1.22 1.87; N21 -1.01 1.68 2.01; C22 -0.02 2.22 2.80; C23 -0.41 2.79 4.14; H24 -1.27 3.46 4.03; H25 -0.70 2.00 4.85; H26 0.41 3.37 4.59; N27 1.22 2.19 2.38; C28 2.26 2.46 3.36; H29 3.21 2.03 3.01; H30 2.43 3.54 3.52; H31 2.05 2.00 4.34; Ni(s) 0.19 -0.19 -1.27; Si(s) 1.25 1.59 -0.06; Si(s) -1.99 -0.24 -0.52; Ni(s) -1.02 1.81 0.05; Ni(s) 2.35 -0.41 0.24; H(l) -4.88 1.63 1.92; H(l) 3.63 2.08 1.08; H(l) 6.66 0.16 2.01"}}, "notes": ["On the clean face's lowest proposed path DFT found no saddle, as it only falls towards the products, so there is no top to compare.", "In RPBE the reactant lies above the free molecule at this structure, so barriers and rates from that state mean little there."], "doubts": ["The barrier to getting through the layer from the gas has no estimate here, and may be what limits this step.", "Some of these results are doubtful; see the notes after them."], "notes_on_the_results": {"doubts": ["Ni(Me-amd)2*, with the layer, moves an atom of the slab by about 1.12 Å, so it doesn't simply lie on the face as that was cut.", "On a rigid slab the saddle has no imaginary mode, so its lowest one is left out of the rates.", "The top, with the layer, moves an atom of the slab by about 0.81 Å, so it doesn't simply lie on the face as that was cut."]}, "run_times": ["a search for a fragment's layers with the learned potential PET-MAD (204 atoms): 10,925 s on 16 vCPUs (AMD EPYC).", "anneals by molecular dynamics, and relaxations with a learned potential, and not DFT (148 atoms): 124 s on one shared H100.", "relaxations with a learned potential, and not DFT (148 atoms): 2 s on one shared H100.", "rev-vdW-DF2 relaxation of a slab in our DFT code, 5 runs (148 atoms): 170 to 274 s each on 16 vCPUs (AMD EPYC, Intel Xeon).", "rev-vdW-DF2 single point on a slab in our DFT code, with a search for lower electronic states, 4 runs (148 to 179 atoms): 81 to 1,668 s each on 16 vCPUs (AMD EPYC).", "a search for a fragment's poses with the learned potential PET-MAD (139 atoms): 3,876 s on 16 vCPUs (AMD EPYC).", "a search for a step's saddles with the learned potential PET-MAD, 2 runs (139 to 179 atoms): 3,861 to 6,532 s each on 16 vCPUs (AMD EPYC).", "a search for a fragment's poses among spectators with the learned potential PET-MAD (179 atoms): 3,103 s on 16 vCPUs (AMD EPYC).", "rev-vdW-DF2 search for a saddle and its ends in our DFT code, with the learned potential PET-MAD choosing the steps (179 atoms): 1,526 s on 16 vCPUs (AMD EPYC).", "r²SCAN+rVV10 single point on a slab in our DFT code, with a search for lower electronic states, 2 runs (148 to 179 atoms): 338 to 381 s each on 16 vCPUs (AMD EPYC).", "optB88-vdW single point on a slab in our DFT code, with a search for lower electronic states, 2 runs (148 to 179 atoms): 53 to 80 s each on 16 vCPUs (AMD EPYC).", "RPBE single point on a slab in our DFT code, with a search for lower electronic states, 2 runs (148 to 179 atoms): 44 to 54 s each on 16 vCPUs (AMD EPYC).", "rev-vdW-DF2 force constants of an adsorbate by finite differences in our DFT code, 6 runs (179 atoms): 940 to 1,353 s each on 16 vCPUs (AMD EPYC, Intel Xeon)."]}